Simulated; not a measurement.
{"formula": "Ba2Bi2O5", "space_group": "P2_1/c", "property": "point defect", "of": {"defect": "F on O's site", "site": ["O", "4e", 0.3089, 0.7313, 0.961]}, "method": {"name": "r²SCAN supercell at one k-point, searched from several starting structures in PBEsol, relaxed in VASP, given its energies by single points in our DFT code, corrected for its size, and set against HSE06's band edges, with VASP's changes of energy in a larger supercell of 108 atoms", "program": "VASP 6.6.1 for the supercells' structures, with our DFT code for their energies, our DFT code for the band edges and the permittivity, and pydefect 0.10.1 for the correction", "known_error": "Twenty donors' levels were 0.15 eV from measured ones on average, but the seven deeper than 0.1 eV were 0.4 off and the worst 1.4; formation energies were 0.5 eV off for Schottky and Frenkel pairs, nearly all in halides, and a like calculation of neutral oxygen vacancies was 0.8 eV off; those tests had no larger supercell. All those tests but the oxygen vacancies' had VASP's energies for the supercells, and not our DFT code's. The cells weren't relaxed again in our DFT code, which would usually change the energies only slightly."}, "notes": ["Only the nearest neighbours are listed, so longer bonds may be left out. An element's sites are numbered in the order in which the structure lists them. In such a compound of Bi, HSE06's gap may be too wide as well as too narrow, and the levels' depths err with it. The edges' error also passes into the formation energies of charged states, and of those with a shallow or localised carrier.", "The remaining notes are on the crystal's structure and ground state.", "With spin–orbit coupling a gap in r²SCAN is usually too narrow, so it needn't be nearer the real one than the gap without."], "caution": "Some of these results are doubtful; see the notes after them.", "values": {"host_band_gap_eV": 2.94, "stable_charges": null, "transition_levels": [{"charges": "+1/0", "above_valence_band_eV": null, "below_conduction_band_eV": null}, {"charges": "0/-1", "above_valence_band_eV": null, "below_conduction_band_eV": null}], "formation_energy_with_fermi_level_at_valence_band_top_eV": {"+1": -0.78, "0": null, "-1": 3.68}, "formation_energy_with_fermi_level_in_mid_gap_eV": null, "growth_for_these_energies": {"favours_the_defect": "most", "chemical_potentials_from_elements_at_0_K_eV": {"F": -4.41, "O": -2.27}, "in_equilibrium_with": ["elemental Bi", "solid BaBi₂O₄ (structure by analogy)", "solid BaF₂ from the Materials Project"]}, "unpaired_electrons": {"+1": 0, "0": 1, "-1": 0}}, "structure": {"cell": {"a": 7.415, "b": 7.543, "c": 6.167, "beta": 100.4}, "sites": [["Ba", "4e", 0.3664, 0.0759, 0.2243], ["Bi", "4e", 0.1293, 0.6199, 0.2298], ["O", "2a", 0, 0, 0], ["O", "4e", 0.3089, 0.7313, 0.961], ["O", "4e", 0.3138, 0.0874, 0.7567]], "relaxed_in": "r²SCAN", "starting_structure": "a calculated one from the Materials Project"}, "ground_state": {"method": "r²SCAN", "program": "our DFT code", "energy_above_hull_meV_per_atom": 0, "magnetic_order": "none"}, "notes_on_the_results": {"notes": ["Charges from +1 to −1 were calculated, in a supercell of 54 atoms whose images lie 9.7 Å apart. There, at one mean-value k-point, away from Γ, VASP relaxed 27 defect structures with PBEsol, and then, with r²SCAN, the best at each charge that the defect held. A relaxation stops, often at its first step in the second functional, once it is predicted to gain under 4 meV more in the first or 8 meV in the second, and that gain is counted. One that runs out of steps may have up to 50 meV left. The size correction (after Kumagai and Oba) uses a static permittivity of 16 to 69 by axis. Each of three sites of O had its own search through the charges. The numbers here are for the site O2, on which the defect costs least in r²SCAN, to within 0.05 eV, at a charge of −1.", "Aligned by the mean electrostatic potential, HSE06's valence-band top lies 0.47 eV below r²SCAN's, and its conduction-band bottom 0.16 eV above r²SCAN's, whose gap is 2.31 eV with the supercell's settings. These values leave out spin–orbit coupling, which narrows the ground state's gap by 0.12 eV. Unless it is said below, a deep level stays put while those edges move, so its depth changes by that edge's shift.", "The formation energies and levels are from single points in our DFT code with r²SCAN, at the same k-point, on the structures that VASP relaxed: the perfect cell's and the defect's at charges of +1 and −1, and also as the trapped electron distorts it. The elements' energies are our DFT code's too, as the chemical potentials are. The structures, the spins, the orbitals that decide which states count, the changes in the larger supercell and the relaxation that follows a capture are VASP's. So are r²SCAN's own gap and band edges above. Any other structure's energy is VASP's, plus the two codes' difference at the nearest of those charges.", "With r²SCAN, VASP also relaxed the states that are stable or nearly so in a larger supercell, of 108 atoms whose images lie 12.9 Å apart, and corrected them likewise. That changed their energies by 0.00 eV at +1, +0.02 eV at 0, +0.02 eV at 0 with the electron trapped and +0.03 eV at −1. The results include those changes, while the structures, the relaxation that follows a capture and any other state's energy are the first cell's. Counting from the valence-band top, the first cell alone gave (+1/0) at 1.88 eV; (0/−1) unsettled at 2.55 eV. Not all of that is settled.", "The charges' crossing (+1/−1) lies 2.23 eV above the valence-band top.", "At a charge of +1, it has 2 Bi at 2.26 to 2.74 Å and 4 Ba at 2.82 to 3.09 Å, where O had 2 Bi at 2.09 to 2.45 Å and 4 Ba at 2.81 to 3.20 Å. At a charge of −1, it has 4 Ba at 2.58 to 2.96 Å, 5 O at 2.85 to 3.10 Å and 2 Bi at 2.87 to 2.92 Å, where O had 2 Bi at 2.09 to 2.45 Å, 3 Ba at 2.81 to 3.05 Å and 3 O at 2.97 to 3.10 Å, and lies 0.8 Å off the site. At a charge of 0 the defect has the localised electron. 47% of its orbital is on one Bi, with 9% on another Bi and 13% in all on two O, up to 5.6 Å away. The first Bi's 3 bonds to O, of 2.04 to 2.41 Å, lengthen by 0.06 Å, and its bond to F, of 2.26 Å, lengthens by 0.44 Å.", "The following capture's numbers are only for information, and aren't settled, since the energy of one of its two charges isn't. At a charge of 0 the defect can capture a hole from the valence-band top, which frees 1.91 eV. The atoms then move, by 4.1 amu^½ Å in mass-weighted distance, and give 0.88 eV to phonons, so the emission peaks at 1.03 eV. Of that relaxation, 0.29 eV is the correction for the cell's size, mostly for the ions' polarisation beyond it. The motion and its forces are only those within the cell. By the forces that set off that motion, the phonons' mean energy is 41 meV, and so the Huang–Rhys factor is 21. That makes the band 0.45 eV wide at half its height in the cold, and 0.55 eV at 300 K. The two states' parabolas cross 0.31 eV up, which is the classical barrier to capture without light. Any error in HSE06's gap passes into these energies.", "The levels on the other sites are only for information, and are from r²SCAN's energies in the first supercell, counted from HSE06's valence-band top. On O1 it costs 0.72 eV less in mid-gap, and has (+1/−1) at 2.62 eV. On O3 it costs 0.42 eV less in mid-gap, and has (+1/0) at 2.64 eV; (0/−1) unsettled at 2.67 eV.", "At a charge of 0 the electron is loosely trapped. In our tests such ones came out up to 1.1 eV deeper than in HSE06, so that charge's energy and levels aren't settled. That charge may be the lowest in mid-gap, so the energy there isn't settled.", "These numbers aren't settled, and are only for information. The charges that came out stable are +1, 0 and −1. With the Fermi level at the valence-band top, the formation energy came out at 1.13 eV at a charge of 0. A localised carrier's energy is from an orbital of the distorted cell without it, and moves with its band edge from r²SCAN to HSE06. Counted from the valence-band top, the runs put the level (+1/0) at 1.91 eV and the level (0/−1) at 2.55 eV. In mid-gap the formation energy came out at 0.68 eV.", "F₂ and O₂ are taken as no richer than at 1000 K and 1 bar, and all else is at 0 K. With the Fermi level less than 0.78 eV above the valence-band top its energy is below zero, so it would form until it had pushed the Fermi level back.", "The remaining notes are on the crystal's structure and ground state.", "Learned potentials relaxed some other structures of this formula and put them higher, and DFT didn't calculate them, so one may still be lower.", "Without spin–orbit coupling, a wide gap in r²SCAN of an oxide of Bi is typically within about 10% of the measured edge of absorption."]}, "run_times": {"this_property": ["Our DFT code, r²SCAN single point, 6 runs: from 12 s (18 atoms, 36 k-points) to 33 s (54 atoms, 1 k-point, spin-polarised) on 4 vCPUs, summing to 1.9 min.", "Our DFT code, HSE06 single point with band energies (18 atoms, 36 k-points, bands at 6 k-points): 2.6 min on 16 vCPUs (AMD EPYC).", "Our DFT code, r²SCAN single point with band energies, 2 runs (18 atoms, 60 k-points): 18 s (bands at 13 k-points) and 21 s (bands at 4 k-points) on 4 vCPUs.", "Our DFT code, r²SCAN DFPT Γ-point phonons, permittivity and Born charges with their ground state (18 atoms, 48 k-points, further k-points of its own for the field's response): 74 s on 16 vCPUs (AMD EPYC).", "Our DFT code, r²SCAN DFPT Γ-point phonons with their ground state (18 atoms, 160 k-points): 1.9 min on 16 vCPUs (AMD EPYC).", "pydefect, finite-size charge corrections, 36 runs: 2 to 4 s each on 4 vCPUs (AMD EPYC), summing to 1.8 min.", "Its runs, timed or not, include those on the perfect crystal, and any on an element, but not those behind its hull of competing phases."]}}